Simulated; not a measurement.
{"formula": "MgV2O6", "space_group": "C2/m", "property": "Bader charges", "method": {"name": "r²SCAN+rVV10, with Bader's analysis of the density", "program": "our DFT code", "known_error": "In our tests on over 100 crystals, our DFT code's and VASP's mean charges of an element differed by 0.01 e in the median, and by about 0.3 e at most, in perchlorates, where our DFT code's match a calculation with all the electrons."}, "notes": ["Sites are numbered by element in the order of the structure's list, and are given only where an element's atoms differ by 0.05 e or more.", "A Bader charge is not an oxidation state: in a salt it's usually smaller, and in an alloy it also counts how the atoms share the space.", "Our own script averages the atoms' charges, and gives any maximum of the density on a bond between two like atoms of a non-metal or metalloid to those atoms.", "The remaining notes are on the crystal's structure and ground state.", "A crystal with this formula and space group has been made, but this one began from another, predicted structure, and needn't have the same arrangement of atoms.", "In our tests on thirteen oxides of pentavalent V, the gap in r²SCAN was from 13% narrower than the measured one to 30% wider, and more often wider."], "structure": {"cell": {"a": 10.234, "b": 3.146, "c": 6.967, "beta": 98.91}, "sites": [["Mg", "2a", 0, 0, 0], ["V", "4i", 0.3224, 0, 0.3064], ["O", "4i", 0.1845, 0, 0.1567], ["O", "4i", 0.1591, 0, 0.567], ["O", "4i", 0.444, 0, 0.1694]], "relaxed_in": "r²SCAN+rVV10", "starting_structure": "a calculated one from the Alexandria database"}, "values": {"mean_charges_e": {"Mg": 1.78, "V": 2.28, "O": -1.06}, "charges_of_unlike_sites_e": {"O1": -0.95, "O2": -1.08, "O3": -1.13}, "mean_basin_volumes_Å3": {"Mg": 4.7, "V": 7.4, "O": 15.2}}, "ground_state": {"method": "r²SCAN+rVV10", "program": "our DFT code", "energy_above_hull_meV_per_atom": 24, "magnetic_order": "none"}, "notes_on_the_results": {"notes": ["The remaining notes are on the crystal's structure and ground state.", "The crystal lies 24 meV per atom above another structure of this formula, one from the Materials Project in space group Pbcn."]}, "run_times": {"this_property": ["Our DFT code, r²SCAN+rVV10 single point with Bader charges (9 atoms, 384 k-points): 24 s on 4 vCPUs (AMD EPYC)."]}}